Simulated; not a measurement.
{"formula": "HfZrSi2O8", "space_group": "I-4m2", "property": "orbital make-up of the electronic states", "method": {"name": "r²SCAN, with Löwdin's projections of the states", "program": "our DFT code", "known_error": "In our tests on 61 crystals, our DFT code and VASP agreed within 0.05 eV on a centre and 1 point on a share nine times in ten, but another choice of orbitals often changes a share by 10 to 60% of itself, and typically moves a centre by 0.1 eV, or by 0.3 for an early metal's d and 0.7 for a metal's p."}, "notes": ["Our DFT code projects the states on free atoms' orbitals, made orthogonal by Löwdin's method, and our own script averages over energy, so counts and shares are approximate.", "A shell's centre is the mean energy of the middle 80% of its filled states, over all its element's atoms, and its marks are the means around their 10% and 90% points. Its count includes its share of the bonds, so a formally empty shell has one too.", "What a shell has below the lowest energy that is counted, as in the 2s bands of N, O and F, is left out, so its count can be short.", "Energies are from the valence-band top, and states are counted down to −12 eV. A shell may have gaps between its marks, so its centre is a mean and needn't be a level. Weight in a distant band can pull a mark far out, and the centre too.", "The shares of the highest filled and the lowest empty state are means over any states that are degenerate with them. Those within 0.3 eV can differ, since a flatter band nearby can outweigh that state.", "The rest of the states lies in shells that aren't named, such as most elements' outer s, or in no orbital, as between the atoms. Most metals' empty p shells aren't projected on, so their neighbours' counts and shares take in part of that weight.", "These states are calculated without spin–orbit coupling, which would split Hf 5d.", "The remaining notes are on the crystal's structure and ground state.", "The gap in r²SCAN is typically 20 to 30% too narrow, by our tests."], "structure": {"cell": {"a": 6.603, "c": 5.98}, "sites": [["Hf", "2a", 0, 0, 0], ["Zr", "2c", 0, 0.5, 0.25], ["Si", "2b", 0, 0, 0.5], ["Si", "2d", 0, 0.5, 0.75], ["O", "8i", 0.1836, 0, 0.6804], ["O", "8i", 0.315, 0, 0.0712]], "relaxed_in": "r²SCAN", "starting_structure": "a calculated one from the Alexandria database"}, "values": {"filled_shells": {"Hf 5d": {"electrons_per_atom": 1.6, "centre_eV": -3.48, "lower_mark_eV": -5.8, "upper_mark_eV": -1.4}, "Zr 4d": {"electrons_per_atom": 1.7, "centre_eV": -3.42, "lower_mark_eV": -5.8, "upper_mark_eV": -1.4}, "Si 3p": {"electrons_per_atom": 0.8, "centre_eV": -4.16, "lower_mark_eV": -5.3, "upper_mark_eV": -2.1}, "O 2p": {"electrons_per_atom": 5.0, "centre_eV": -2.58, "lower_mark_eV": -5.4, "upper_mark_eV": -0.7}}, "shares_within_0.3_eV_of_the_valence_band_top_percent": {"O 2p": 98, "the rest": 1}, "shares_within_0.3_eV_of_the_conduction_band_bottom_percent": {"Zr 4d": 79, "O 2p": 10, "Hf 5d": 4, "Si 3p": 4, "the rest": 3}, "shares_of_the_highest_filled_state_percent": {"O 2p": 99, "the rest": 1}, "shares_of_the_lowest_empty_state_percent": {"Zr 4d": 79, "O 2p": 8, "Si 3p": 8, "the rest": 5}}, "ground_state": {"method": "r²SCAN", "program": "our DFT code", "energy_above_hull_meV_per_atom": 0, "magnetic_order": "none"}, "run_times": {"this_property": ["Our DFT code, r²SCAN single point with density of states (12 atoms, 6×6×6 k-mesh, 13×13×13 k-mesh for the density of states): 20 s on 16 vCPUs (AMD EPYC)."]}}